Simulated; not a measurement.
{"formula": "BaNd2CuO5", "space_group": "P4/mbm", "property": "the electronic and static permittivities, Born charges and optical vibrations at Γ", "method": {"name": "the dielectric response, starting from the crystal as relaxed in r²SCAN", "program": "our DFT code", "run_in": "r²SCAN, with HSE06's ε∞", "as_run": ["Our DFT code calculated the vibrations at Γ and the Born charges in r²SCAN, from the forces and the Berry phases with atoms moved, for the relaxed crystal, in its magnetic order. Perturbation theory here doesn't take that functional with spin, so the electronic permittivity is HSE06's, on the same structure. In our tests HSE06's electronic permittivity was 5% below the measured one in MnO, and 7 to 25% below PBEsol+U's in four oxides."], "by_quantity": ["birefringence: HSE06, on the structure from r²SCAN, of the electrons alone, at long wavelengths; in size", "electronic permittivity: HSE06, on the structure from r²SCAN", "refractive index: HSE06, on the structure from r²SCAN, of the electrons alone, at long wavelengths"], "in_general": "Perturbation theory gives the electronic permittivity and, except in most magnets, the Born charges. Where it can't take the ground state's functional, another stands in. Harmonic vibrations give the ions' part. Against measurements, r²SCAN's electronic permittivity was typically 5% off (HSE06's 2%), at worst 31% high or 66% low, and the top frequency 3%. Across 120 crystals, r²SCAN's static permittivity was typically 4% off below 20, and 21% above. Our DFT code gives the electrons' response and force constants. A repeat uses VASP. Our own scripts take slopes where runs give only forces or Berry phases, impose symmetry and sum rules, find the modes, and apply Gonze and Lee's formulas.", "caveats": ["Our PAW files hold the 4f electrons of Nd in the core, as those of a trivalent ion, so its 4f moments and levels are left out unless a method treats that shell by name."]}, "notes": ["Our DFT code calculated the vibrations at Γ and the Born charges in r²SCAN, from the forces and the Berry phases with atoms moved, for the relaxed crystal, in its magnetic order. Perturbation theory here doesn't take that functional with spin, so the electronic permittivity is HSE06's, on the same structure. In our tests HSE06's electronic permittivity was 5% below the measured one in MnO, and 7 to 25% below PBEsol+U's in four oxides."], "structure": {"cell": {"a": 6.72, "c": 5.824}, "sites": [["Ba", "2a", 0, 0, 0], ["Nd", "4h", 0.1723, 0.6723, 0.5], ["Cu", "2d", 0, 0.5, 0], ["O", "2b", 0, 0, 0.5], ["O", "8k", 0.3612, 0.8612, 0.2413]], "relaxed_in": "r²SCAN", "starting_structure": "a measured one from the Crystallography Open Database"}, "values": {"electronic_permittivity": "4.44 (in HSE06, on the structure from r²SCAN)", "static_permittivity": 20.6, "refractive_index": "2.106 (in HSE06, on the structure from r²SCAN)", "birefringence": "0.024 (in HSE06, on the structure from r²SCAN)", "lowest_optical_vibration_at_Γ_in_cm⁻¹": "87 (in r²SCAN)", "highest_vibration_at_Γ_without_the_longitudinal_shift_in_cm⁻¹": "650 (in r²SCAN)", "highest_vibration_at_Γ_with_the_longitudinal_shift_in_cm⁻¹": 652}, "notes_on_the_results": {"notes": ["Electronic permittivity ε∞, with the ions held: 4.40 in the plane of a and b and 4.50 along c, with a mean of 4.44. Well below the gap and above the vibrations, the mean gives a refractive index of 2.106, and the birefringence is 0.024, with the higher index for a field along c.", "Born charges in e, as means over directions: Ba +2.78, Nd +4.08 (principal values +3.74, +3.82 and +4.66), Cu +1.49 (principal values +0.20, +1.77 and +2.51), O1 −2.68 (principal values −2.98, −2.98 and −2.08), O2 −2.44 (principal values −3.10, −2.12 and −2.09).", "Static permittivity, with the ions free and the cell held: 20.8 in the plane of a and b and 20.3 along c, with a mean of 20.6. Of the 16.2 that the ions add to the mean, 3.31 comes from the vibration at 149 cm⁻¹ (kinetic energy 65% Cu, 19% O and 11% Nd), 3.00 from that at 248 cm⁻¹ (70% O and 28% Cu) and 2.68 from that at 104 cm⁻¹ (71% Ba and 13% O). The lowest vibration that adds 0.1 or more is at 93 cm⁻¹ (72% Ba and 25% Nd), and adds 0.76. The polar vibrations' mean frequency, weighted by what each adds and taken over inverse squares, is 159 cm⁻¹.", "Optical vibrations at Γ, without the longitudinal shift, run from 87 to 650 cm⁻¹, and number 51. The lowest one's kinetic energy is 93% Ba, and the highest one's 99% O. With the field that a long polar wave brings, the highest frequency in any direction is 652 cm⁻¹, and that vibration's kinetic energy is 87% O.", "For comparison, the crystal was relaxed again and calculated wholly in PBEsol, with a U of 7 eV on Cu. Its volume there is 1.8% smaller. That gives a mean electronic permittivity of 5.39 and a static one of 23.0, with the lowest vibration at 84 cm⁻¹."]}, "run_times": {"this_calculation": ["Our DFT code, r²SCAN finite-difference Γ-point phonons with their ground state (18 atoms, 54 k-points, spin-polarised): 2.7 min on 16 vCPUs (AMD EPYC).", "Our DFT code, r²SCAN single point with Berry-phase polarisation (18 atoms, 5×5×5 k-mesh, spin-polarised): 55 s on 4 vCPUs (AMD EPYC).", "Our DFT code, r²SCAN single point with Berry-phase polarisation, 13 runs (18 atoms, 5×5×5 k-mesh, spin-polarised): 38 s to 2.0 min each on 16 vCPUs, summing to 16 min.", "Our DFT code, HSE06 single point (18 atoms, 3×3×3 k-mesh, spin-polarised): 1.9 min on 16 vCPUs (Intel Xeon).", "Our DFT code, HSE06 DFPT permittivity and Born charges with their ground state (18 atoms, 3×3×3 k-mesh, 6×6×6 k-mesh for the field's response in a reduced basis, 2×2×2 k-mesh for the exact exchange in that response, spin-polarised): 40 min on 32 vCPUs (Intel Xeon).", "Our DFT code, PBEsol+U single point, 5 runs (18 atoms, spin-polarised): from 6 s (24 k-points, light settings) to 24 s (144 k-points) on 4 vCPUs (AMD EPYC), summing to 57 s.", "Our DFT code, PBEsol+U search for the lowest filling of the orbitals, 2 runs (18 atoms, 3×3×3 k-mesh, spin-polarised, light settings): 5 to 7 s each on 4 vCPUs (AMD EPYC).", "Our DFT code, PBEsol+U relaxation (18 atoms, 36 k-points, spin-polarised, 7 steps): 60 s on 4 vCPUs (AMD EPYC).", "Our DFT code, PBEsol+U single point with band energies, 3 runs (18 atoms, 144 k-points, spin-polarised): from 9 s (bands at 22 k-points) to 23 s (bands at 40 k-points) on 16 vCPUs, summing to 45 s.", "Our DFT code, PBEsol+U DFPT Γ-point phonons, permittivity and Born charges with their ground state (18 atoms, 54 k-points, 360-point k-mesh for the field's response in a reduced basis, spin-polarised): 13 min on 16 vCPUs (Intel Xeon).", "Together these used 31 vCPU-hours."]}}